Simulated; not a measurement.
{"formula": "GdOs2GeSi", "space_group": "I4mm", "property": "electric field gradients and quadrupole couplings", "method": {"name": "r²SCAN", "program": "dft", "known_error": "These runs use the DFT code's usual PAW data, as the ground state did."}, "notes": ["The gradients are for atoms at rest. Vzz is the tensor's principal value of largest size. A coupling is the size of eQVzz/h, for the isotope's tabulated quadrupole moment Q (Stone, IAEA, INDC(NDS)-0833, 2021).", "Spin–orbit coupling is left out, which can move the gradients at and beside Gd and Os. In our tests it moved some heavy elements' by next to nothing, and Bi's in Bi₂Se₃ by over half.", "The gradient at Gd is less sure than the known error says: in our tests on three metals, Gd's was 0.4 to 1.6 times the measured one.", "We haven't compared a gradient at Os with measurement, so the known error doesn't cover it.", "The gradients are those of the magnetic state, whose order, uneven filling of the orbitals or slight distortion can give a site a gradient or an asymmetry that the structure's symmetry forbids. Where it makes a site's atoms differ, the largest is given. An NQR line leaves out the hyperfine field of that order, which would split it.", "The remaining notes are on the crystal's structure and ground state.", "r²SCAN can choose the wrong magnetic order in a metal."], "caution": "Some of these results are doubtful; see the notes after them.", "structure": {"cell": {"a": 4.201, "c": 9.831}, "sites": [["Gd", "2a", 0, 0, 0], ["Os", "4b", 0, 0.5, 0.2465], ["Ge", "2a", 0, 0, 0.377], ["Si", "2a", 0, 0, 0.6351]], "relaxed_in": "r²SCAN", "starting_structure": "a guess, made by putting other elements into another crystal's structure, and relaxing or resizing it with learned potentials"}, "values": {"sites": {"Gd": {"Vzz_1e21_V_per_m2": -20.0, "asymmetry": 0.0, "isotope": "155Gd", "quadrupole_coupling_size_MHz": 614, "highest_NQR_line_MHz": 307}, "Os": {"Vzz_1e21_V_per_m2": 16.5, "asymmetry": 0.57, "Vzz_axis": "along c", "isotope": "189Os", "quadrupole_coupling_size_MHz": 344, "highest_NQR_line_MHz": 181}, "Ge": {"Vzz_1e21_V_per_m2": 3.31, "asymmetry": 0.0, "isotope": "73Ge", "quadrupole_coupling_size_MHz": 15.7, "highest_NQR_line_MHz": 2.61}, "Si": {"Vzz_1e21_V_per_m2": 3.24, "asymmetry": 0.0}}}, "ground_state": {"method": "r²SCAN", "program": "dft", "energy_above_hull_meV_per_atom": 6, "magnetic_order": "ferromagnetic", "kind_of_order_is_decided_in_this_method": false}, "notes_on_the_results": {"notes": ["By Löwdin's projections in the DFT code, Os's d orbitals hold 7.25 electrons, and dxy + dx²−y² − (dxz + dyz)/2 − dz² is −0.17, with z along the axis of Vzz. These counts move charge from anions to cations, so they compare only between sites with like neighbours, and to about 0.03 electron. A positive imbalance makes Vzz more positive, but uneven p orbitals, which aren't counted, often outweigh it.", "At Gd, Ge and Si, a coarser mesh of k-points may change the gradient by up to a quarter, or by 0.04 × 10²¹ V/m² where it is small.", "The remaining notes are on the crystal's structure and ground state.", "The magnetic order is undecided, since the lowest states are too close to rank with confidence."]}, "run_times": {"this_property": ["r²SCAN single point with electric field gradients (5 atoms, 4,800 k-points, spin-polarised): 5.3 min on 4 vCPUs (Intel Xeon).", "r²SCAN single point with electric field gradients on a coarser k-mesh as a check (5 atoms, 2,025 k-points, spin-polarised): 2.9 min on 4 vCPUs (Intel Xeon).", "r²SCAN single point (5 atoms, 1,152 k-points, spin-polarised): 35 s on 4 vCPUs (AMD EPYC).", "Together these used 35 vCPU-minutes."]}}